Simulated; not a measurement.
{"formula": "FeSbSe", "space_group": "P2_1/c", "property": "a calculation that gave no result", "of": {"calculation": "the study of a defect in DD-RSH-CAM", "settings": {"put": "vacancy", "on": "Sb"}}, "method": {"name": "the study of a defect in DD-RSH-CAM, for the crystal as relaxed in r²SCAN", "program": "VASP 6.6.1"}, "caution": "The crystal's structure or ground state is in some doubt; see the notes after the results.", "structure": {"cell": {"a": 6.205, "b": 6.099, "c": 6.211, "beta": 113.35}, "sites": [["Fe", "4e", 0.2096, 0.0089, 0.202], ["Sb", "4e", 0.3569, 0.638, 0.1248], ["Se", "4e", 0.1461, 0.1376, 0.8278]], "relaxed_in": "r²SCAN", "starting_structure": "a calculated one from the Materials Project"}, "ground_state": {"method": "r²SCAN", "program": "our DFT code", "energy_above_hull_meV_per_atom": 137, "magnetic_order": "none"}, "notes_on_the_results": {"notes": ["Not enough of the hybrid's runs finished soundly to give an energy.", "The remaining notes are on the crystal's structure and ground state.", "Without spin–orbit coupling, a narrow gap in r²SCAN of a compound of Sb, Te, Hg or Tl can be too wide as well as too narrow."]}, "run_times": {"this_calculation": ["Our DFT code, r²SCAN DFPT permittivity and Born charges with their ground state (12 atoms, 180 k-points, further k-points of its own for the field's response): 64 s on 16 vCPUs (AMD EPYC).", "Our DFT code, RPA@r²SCAN dielectric matrix at one q-point with its ground state (12 atoms, 4 k-points, 900 empty bands, 150 eV screening cutoff): 27 s on 16 vCPUs (AMD EPYC).", "Our DFT code, DD-RSH-CAM single point, 2 runs (12 atoms, 72 k-points): 3.5 to 3.9 min each on 16 vCPUs (AMD EPYC).", "Our DFT code, DD-RSH-CAM's screened stand-in single point with band energies (12 atoms, 72 k-points, bands at 8 k-points): 5.2 min on 16 vCPUs (AMD EPYC).", "Our DFT code, r²SCAN single point (12 atoms, 48 k-points): 12 s on 4 vCPUs (AMD EPYC).", "Our DFT code, HSE06 single point with band energies (12 atoms, 72 k-points, bands at 8 k-points): 4.6 min on 16 vCPUs (AMD EPYC).", "Our DFT code, HSE06 single point (12 atoms, 72 k-points): 1.9 min on 16 vCPUs (AMD EPYC).", "Our DFT code, r²SCAN single point with band energies (12 atoms, 96 k-points, bands at 4 k-points): 15 s on 4 vCPUs (AMD EPYC).", "Our DFT code, r²SCAN DFPT Γ-point phonons, permittivity and Born charges with their ground state (12 atoms, 180 k-points, further k-points of its own for the field's response): 4.6 min on 16 vCPUs (Intel Xeon).", "pydefect, finite-size charge corrections, 32 runs: 2 to 3 s each on 4 vCPUs, summing to 68 s."]}}